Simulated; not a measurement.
{"formula": "Ba5Ag2AuO", "space_group": "Cmc2_1", "property": "electric field gradients and quadrupole couplings", "method": {"name": "r²SCAN", "program": "dft", "known_error": "These runs use's own PAW data, which differ from the ground state's."}, "notes": ["The gradients are for atoms at rest. Vzz is the tensor's principal value of largest size. A coupling is the size of eQVzz/h, for the isotope's tabulated quadrupole moment Q (Stone, IAEA, INDC(NDS)-0833, 2021). A site's number counts its element's sites in the structure's order.", "Spin–orbit coupling is left out, which can move the gradients at and beside Au. In our tests it moved some heavy elements' by next to nothing, and Bi's in Bi₂Se₃ by over half."], "caution": "Some of these results are doubtful; see the notes after them.", "structure": {"cell": {"a": 4.627, "b": 20.4, "c": 14.388}, "sites": [["Ba", "4a", 0, 0.0083, 0], ["Ba", "4a", 0, 0.1574, 0.2565], ["Ba", "4a", 0, 0.1673, 0.6179], ["Ba", "4a", 0, 0.2074, 0.9307], ["Ba", "4a", 0, 0.4749, 0.2246], ["Ag", "4a", 0, 0.3693, 0.5783], ["Ag", "4a", 0, 0.3857, 0.9261], ["Au", "4a", 0, 0.3155, 0.2794], ["O", "4a", 0, 0.0451, 0.65]], "relaxed_in": "r²SCAN", "starting_structure": "a calculated one from the Alexandria database"}, "values": {"sites": {"Ba1": {"Vzz_1e21_V_per_m2": -8.81, "asymmetry": 0.04, "isotope": "137Ba", "quadrupole_coupling_size_MHz": 50.3, "highest_NQR_line_MHz": 25.1}, "Ba2": {"Vzz_1e21_V_per_m2": 5.04, "asymmetry": 0.85, "isotope": "137Ba", "quadrupole_coupling_size_MHz": 28.7, "highest_NQR_line_MHz": 16.0}, "Ba3": {"Vzz_1e21_V_per_m2": -11.0, "asymmetry": 0.28, "isotope": "137Ba", "quadrupole_coupling_size_MHz": 62.8, "highest_NQR_line_MHz": 31.8}, "Ba4": {"Vzz_1e21_V_per_m2": 4.31, "asymmetry": 0.18, "isotope": "137Ba", "quadrupole_coupling_size_MHz": 24.6, "highest_NQR_line_MHz": 12.4}, "Ba5": {"Vzz_1e21_V_per_m2": -18.1, "asymmetry": 0.13, "isotope": "137Ba", "quadrupole_coupling_size_MHz": 103, "highest_NQR_line_MHz": 51.9}, "Ag1": {"Vzz_1e21_V_per_m2": -2.24, "asymmetry": 0.56}, "Ag2": {"Vzz_1e21_V_per_m2": -5.06, "asymmetry": 0.18}, "Au": {"Vzz_1e21_V_per_m2": -11.1, "asymmetry": 0.3, "Vzz_axis": "at 76° to its shortest bond (to Ba)", "isotope": "197Au", "quadrupole_coupling_size_MHz": 147, "highest_NQR_line_MHz": 74.6}, "O": {"Vzz_1e21_V_per_m2": -0.89, "asymmetry": 0.1, "isotope": "17O", "quadrupole_coupling_size_MHz": 0.55, "highest_NQR_line_MHz": 0.165}}}, "ground_state": {"method": "r²SCAN", "program": "dft", "energy_above_hull_meV_per_atom": 47, "magnetic_order": "none"}, "notes_on_the_results": {"notes": ["By Löwdin's projections in the DFT code, Au's d orbitals hold 9.69 electrons, and dxy + dx²−y² − (dxz + dyz)/2 − dz² is −0.02, with z along the axis of Vzz. These counts move charge from anions to cations, so they compare only between sites with like neighbours, and to about 0.03 electron. A positive imbalance makes Vzz more positive, but uneven p orbitals, which aren't counted, often outweigh it.", "The gradient at Au is less sure than the known error says. Those of linear gold(I) were 11 to 38% too small, and those of square-planar gold(III) up to 1.9 mm/s off, most of all where the measured one is near zero.", "At Ba1, Ba2, Ba3, Ba4, Ba5, Ag1, Ag2 and O, a coarser mesh of k-points may change the gradient by up to a quarter, or by 0.04 × 10²¹ V/m² where it is small.", "Where the asymmetry is near 1, Vzz's sign and axis say little."]}, "run_times": {"this_property": ["r²SCAN single point with electric field gradients (18 atoms, 432 k-points): 75 s on 16 vCPUs (Intel Xeon).", "r²SCAN single point with electric field gradients on a coarser k-mesh as a check (18 atoms, 144 k-points): 99 s on 4 vCPUs (Intel Xeon).", "r²SCAN single point (18 atoms, 144 k-points): 50 s on 16 vCPUs (Intel Xeon).", "Together these used 40 vCPU-minutes."]}}